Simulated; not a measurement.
{"material": "amorphous Sb₅₄Ge₁₃Te₃₃", "family": "selector and phase-change alloys", "design": {"base": "Sb", "second": "Ge", "second_percent": 13, "third": "Te", "third_percent": 33, "fourth": null, "fourth_percent": 0}, "nominal_atomic_percent": {"Ge": 13.0, "Sb": 54.0, "Te": 33.0}, "method": "One cell of this glass, which learned potentials quenched from the melt and DFT then relaxed. One cell's values scatter about the glass's. The melts were cooled under a load, which was chosen to bring six trial glasses near their measured densities. So fast a quench leaves more disorder than a real glass has, and the composition may really crystallise or unmix. VASP then calculated the cells in r²SCAN+rVV10 at one k-point, without spin. A cell counts as relaxed if no force is over 0.15 eV/Å. A learned potential proposes how the ions follow a strain or a field, and directions in which it slides are pinned. That can leave one cell's modulus a fifth too high. The moduli are Voigt's averages, an upper bound. Neighbours are counted within 0.4 Å of the sum of their covalent radii but not across four-membered rings, and their means are over the atoms. The mean bond length averages each kind of bond's median. The formation energy is from the elements' crystals and molecules, whose runs had their own cutoff and k-meshes, with no correction. The electrons' responses are plain r²SCAN's. The spectrum is of independent electrons on a finer mesh, with the empty bands raised by HSE06's shift. Tauc's line is fitted where α is 100,000 to 400,000 per cm. The index is at 1550 nm, from that spectrum alone. The index leaves out the defects' absorption, below the Tauc gap or under 0.25 eV in r²SCAN. A nearly gapless cell's index can be a fifth from the others'.", "check_against_measurements": {"summary": "Against measurements on chalcogenide films and glasses, this method's mean error, and its root-mean-square error in a change, were: density 3% low and 4% (32 cases, and 1 with no value); Young's modulus 14% low and 20% (32 cases); index 7% high and 11% (18 cases); dielectric constant κ 4% high and 24% (8 cases, and 2 with no value); Tauc gap 22% low and 29% (27 cases). Over amorphous materials of all sorts, they were 1% high and 2% for 50 bond lengths, and 1% high and 13% for 53 coordination numbers. Between like materials the Tauc gap did no better than predicting no change. There were too few cases to judge dielectric constant κ. No formation energy or thermal conductivity was compared.", "properties": {"density": {"bar": "met", "least_change_taken_as_resolved": "10%"}, "Young's modulus": {"bar": "missed, with an error in a change of 20%, against a bar of 13% and 44% for predicting no change", "least_change_taken_as_resolved": "22%"}, "refractive index": {"bar": "missed, with an error in a change of 11%, against a bar of 3.5% and 22% for predicting no change", "least_change_taken_as_resolved": "13%"}, "mean bond length": {"bar": "missed, with an error in a change of 2.7% among films, against a bar of 2% and 22% for predicting no change", "least_change_taken_as_resolved": "4%"}, "mean coordination number": {"bar": "missed, with an error in a change of 13% (15% among films), against a bar of 10% and 69% for predicting no change", "least_change_taken_as_resolved": "17%"}}, "failed": {"Tauc gap, between like materials": "an error in a change of 29%, against a bar of 9% and 24% for predicting no change"}}, "atoms_in_the_cell": {"Ge": 13, "Sb": 54, "Te": 33}, "density_g_per_cm3": 5.858, "youngs_modulus_gpa": 25.398, "mean_coordination": 2.94, "mean_bond_length_angstrom": 2.84, "formation_energy_ev_per_atom": 0.082, "refractive_index": 5.606, "tauc_gap_ev": 0.349, "bulk_modulus_gpa": 19.925, "shear_modulus_gpa": 9.863, "hse06_gap_between_levels_at_gamma_ev": 0.583, "failures": ["It gave no response to a field. The electrons didn't reach self-consistency."], "structure_from_the_learned_potential": {"cubic_cell_side_angstrom": 14.697, "positions_angstrom": {"Ge": [[8.139, 8.787, 3.18], [7.257, 3.807, 9.613], [13.81, 13.03, 3.328], [2.4, 0.489, 2.134], [3.961, 5.966, 8.382], [9.116, 6.839, 2.019], [0.414, 4.238, 6.51], [14.595, 6.465, 5.664], [5.332, 13.432, 0.503], [11.291, 7.089, 0.734], [5.146, 12.936, 2.912], [12.137, 3.508, 13.717], [13.73, 10.053, 9.923]], "Sb": [[11.307, 4.296, 4.44], [7.678, 1.789, 13.518], [7.032, 6.098, 5.755], [2.404, 4.049, 1.117], [8.562, 4.785, 3.615], [4.307, 7.388, 10.621], [11.988, 6.883, 5.516], [2.224, 12.382, 5.112], [5.792, 8.376, 4.423], [6.002, 2.434, 3.232], [4.748, 5.512, 12.741], [1.587, 4.861, 8.823], [1.272, 12.862, 1.681], [11.209, 0.198, 0.982], [0.582, 2.362, 2.587], [7.218, 9.251, 13.627], [9.339, 1.486, 7.643], [7.865, 1.25, 10.15], [4.072, 0.364, 4.141], [7.532, 5.172, 11.938], [5.467, 2.907, 0.393], [13.646, 3.753, 10.094], [12.418, 6.208, 9.175], [0.579, 6.231, 0.979], [3.283, 11.001, 2.826], [1.503, 2.792, 13.35], [0.283, 7.388, 8.242], [7.262, 13.168, 4.559], [0.878, 11.936, 13.128], [4.599, 6.727, 2.351], [12.552, 0.74, 3.531], [1.573, 7.757, 11.537], [12.118, 8.587, 3.192], [1.91, 2.486, 5.195], [2.547, 7.953, 14.314], [9.802, 12.258, 3.092], [0.227, 9.604, 3.162], [1.536, 14.003, 8.484], [10.291, 11.811, 9.942], [3.502, 7.852, 6.597], [7.623, 7.921, 10.971], [5.505, 3.937, 7.535], [12.541, 14.647, 11.65], [12.634, 7.487, 11.763], [12.959, 11.63, 5.576], [10.266, 9.076, 11.408], [4.691, 9.769, 8.347], [4.965, 11.583, 11.424], [1.579, 7.141, 3.616], [7.18, 10.018, 6.835], [3.713, 0.721, 14.534], [5.645, 0.009, 8.782], [13.912, 12.274, 8.243], [7.896, 13.722, 14.549]], "Te": [[12.872, 3.179, 7.287], [8.123, 12.388, 8.154], [6.997, 6.574, 0.502], [10.914, 13.88, 5.29], [9.965, 9.554, 14.214], [4.145, 4.658, 4.332], [4.254, 14.27, 11.315], [1.899, 10.574, 10.786], [0.569, 0.324, 11.01], [3.664, 3.253, 11.551], [11.367, 9.789, 8.315], [0.228, 0.367, 6.183], [9.353, 4.306, 8.081], [13.681, 0.768, 14.431], [9.954, 9.939, 4.758], [14.574, 5.031, 12.722], [0.787, 10.1, 6.099], [11.251, 2.581, 11.211], [10.669, 5.767, 13.037], [0.207, 9.558, 14.645], [11.87, 14.14, 8.808], [8.627, 7.641, 7.505], [7.7, 11.935, 12.177], [7.369, 10.8, 1.742], [3.568, 1.921, 8.235], [8.136, 0.403, 2.624], [12.486, 4.734, 1.914], [12.286, 11.802, 1.519], [12.851, 11.505, 12.118], [6.943, 1.092, 6.147], [4.464, 12.194, 6.797], [4.096, 11.336, 14.165], [9.764, 2.82, 0.501]]}}, "structure_relaxed_by_dft": {"cubic_cell_side_angstrom": 14.925, "positions_angstrom": {"Ge": [[8.294, 8.883, 3.37], [7.105, 3.63, 9.605], [14.039, 13.337, 3.271], [2.478, 0.682, 2.081], [3.942, 6.01, 8.519], [9.279, 7.026, 2.02], [0.327, 4.338, 6.609], [14.784, 6.604, 5.788], [5.512, 13.806, 0.562], [11.427, 7.357, 0.67], [5.214, 13.464, 2.984], [12.369, 3.641, 13.9], [14.064, 10.345, 9.94]], "Sb": [[11.525, 4.512, 4.414], [7.975, 1.846, 13.93], [7.335, 5.854, 5.932], [2.48, 4.234, 1.105], [8.784, 4.876, 3.556], [4.313, 7.393, 10.817], [12.163, 7.083, 5.596], [2.604, 12.945, 5.702], [6.011, 8.202, 4.863], [6.188, 2.581, 3.334], [4.903, 5.443, 12.876], [1.51, 5.013, 8.949], [1.275, 13.29, 1.624], [11.482, 0.317, 0.973], [0.61, 2.535, 2.543], [7.128, 8.976, 13.858], [9.039, 0.825, 8.063], [7.307, 1.048, 10.424], [4.124, 0.608, 4.153], [7.614, 5.01, 11.893], [5.695, 2.966, 0.476], [13.758, 3.856, 10.236], [12.559, 6.333, 9.352], [0.69, 6.47, 0.949], [3.166, 11.68, 3.125], [1.542, 2.905, 13.545], [0.205, 7.538, 8.403], [7.383, 13.411, 4.562], [0.972, 12.096, 13.19], [4.583, 7.018, 2.636], [12.776, 0.845, 3.537], [1.575, 7.836, 11.801], [12.626, 8.68, 3.216], [1.848, 2.661, 5.219], [2.625, 8.226, 14.499], [10.019, 12.387, 2.896], [0.399, 9.937, 3.484], [1.346, 14.385, 8.546], [10.42, 11.745, 10.182], [3.612, 8.0, 6.799], [7.558, 7.832, 11.112], [5.36, 3.939, 7.575], [12.727, 0.039, 11.854], [12.666, 7.585, 11.946], [13.146, 12.01, 5.589], [10.213, 9.049, 11.485], [5.096, 9.85, 8.398], [5.2, 11.658, 11.877], [1.618, 7.343, 3.693], [7.713, 9.83, 7.012], [3.895, 0.864, 14.718], [5.307, 14.578, 8.879], [13.954, 12.617, 8.355], [8.112, 13.98, 14.864]], "Te": [[13.052, 3.22, 7.425], [7.998, 12.142, 8.758], [7.162, 6.588, 0.515], [11.113, 14.138, 5.229], [9.843, 9.666, 14.238], [4.121, 4.787, 4.336], [3.81, 14.043, 11.355], [2.138, 10.599, 11.049], [0.434, 0.693, 10.986], [3.647, 3.292, 11.64], [11.707, 9.997, 8.367], [0.201, 0.416, 6.075], [9.325, 3.676, 8.14], [13.932, 0.919, 14.625], [10.448, 10.083, 4.599], [14.843, 5.157, 12.905], [0.955, 10.571, 6.277], [11.384, 2.68, 11.432], [10.796, 5.885, 13.327], [0.333, 9.848, 14.842], [11.927, 14.426, 9.055], [8.981, 7.336, 7.76], [7.835, 12.783, 12.253], [7.549, 10.896, 1.876], [3.491, 1.764, 8.246], [8.35, 0.562, 2.81], [12.758, 5.062, 1.952], [12.496, 12.013, 1.44], [13.183, 11.749, 12.186], [6.754, 0.754, 6.313], [5.129, 11.559, 6.099], [4.265, 11.65, 14.581], [10.103, 2.935, 0.62]]}}, "run_times": ["melt and quench on a learned NEP in LAMMPS, and an anneal on PET-MAD-S 1.6, 6 runs (100 atoms): 1,108 to 1,373 s each on 4 vCPUs (AMD EPYC).", "r²SCAN+rVV10 relaxation in VASP, 6 runs (100 atoms): 585 to 1,771 s each on 16 vCPUs (AMD EPYC, Intel Xeon).", "r²SCAN response to a field in VASP, with no result, 3 runs: 101 to 12,417 s each on 16 vCPUs (AMD EPYC).", "r²SCAN+rVV10 elastic constants in VASP, 6 runs (100 atoms): 897 to 1,426 s each on 16 vCPUs (AMD EPYC, Intel Xeon).", "HSE06 levels in VASP, 4 runs (100 atoms): 139 to 210 s each on 16 vCPUs (AMD EPYC, Intel Xeon).", "r²SCAN optical spectrum in VASP, 4 runs (100 atoms): 481 to 560 s each on 16 vCPUs (AMD EPYC).", "r²SCAN response to a field in VASP (100 atoms): 4,461 s on 16 vCPUs (Intel Xeon).", "r²SCAN+rVV10 force constants in VASP (100 atoms): 758 s on 16 vCPUs (AMD EPYC)."]}